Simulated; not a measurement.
{"formula": "RbTiO(AsO4)", "space_group": "Pna2_1", "property": "the electronic and static permittivities, Born charges and optical vibrations at Γ", "method": {"name": "the dielectric response, starting from the crystal as relaxed in LDA", "program": "our DFT code", "run_in": "LDA", "as_run": ["Our DFT code calculated the response to a field and the vibrations at Γ by perturbation theory in LDA, for the relaxed crystal."], "by_quantity": ["birefringence: LDA, of the electrons alone, at long wavelengths; in size", "refractive index: LDA, of the electrons alone, at long wavelengths"], "in_general": "Perturbation theory gives the electronic permittivity and, except in most magnets, the Born charges. Where it can't take the ground state's functional, another stands in. Harmonic vibrations give the ions' part. Against measurements, r²SCAN's electronic permittivity was typically 5% off (HSE06's 2%), at worst 31% high or 66% low, and the top frequency 3%. Across 120 crystals, r²SCAN's static permittivity was typically 4% off below 20, and 21% above. Our DFT code gives the electrons' response and force constants. A repeat uses VASP. Our own scripts take slopes where runs give only forces or Berry phases, impose symmetry and sum rules, find the modes, and apply Gonze and Lee's formulas."}, "notes": ["Our DFT code calculated the response to a field and the vibrations at Γ by perturbation theory in LDA, for the relaxed crystal."], "values": {"electronic_permittivity": 3.94, "static_permittivity": 19.9, "refractive_index": 1.984, "birefringence": 0.132, "lowest_optical_vibration_at_Γ_in_cm⁻¹": 40, "highest_vibration_at_Γ_without_the_longitudinal_shift_in_cm⁻¹": 928, "highest_vibration_at_Γ_with_the_longitudinal_shift_in_cm⁻¹": 930}, "structure": {"cell": {"a": 13.08, "b": 6.586, "c": 10.656}, "sites": [["Rb", "4a", 0.1109, 0.1911, 0], ["Rb", "4a", 0.1209, 0.7803, 0.2488], ["Ti", "4a", 0.1267, 0.5055, 0.561], ["Ti", "4a", 0.2463, 0.7643, 0.8124], ["As", "4a", 0.001, 0.3312, 0.3079], ["As", "4a", 0.1796, 0.0079, 0.5546], ["O", "4a", 0.0079, 0.536, 0.673], ["O", "4a", 0.0118, 0.4974, 0.4251], ["O", "4a", 0.1004, 0.825, 0.8303], ["O", "4a", 0.1062, 0.1851, 0.288], ["O", "4a", 0.1052, 0.2094, 0.5863], ["O", "4a", 0.1072, 0.8052, 0.5186], ["O", "4a", 0.2171, 0.566, 0.6782], ["O", "4a", 0.2168, 0.4518, 0.4284], ["O", "4a", 0.2396, 0.5416, 0.9319], ["O", "4a", 0.2422, 0.4649, 0.1776]], "relaxed_in": "LDA", "starting_structure": "a measured one from the Crystallography Open Database"}, "notes_on_the_results": {"notes": ["Electronic permittivity ε∞, with the ions held: 3.73 along a, 3.82 along b and 4.26 along c, with a mean of 3.94. Well below the gap and above the vibrations, the mean gives a refractive index of 1.984, and the birefringence is 0.132.", "Born charges in e, as means over directions, with their range over an element's sites: Rb +1.29 to +1.30, Ti +5.80 to +6.11, As +3.94 to +4.03, O −2.86 to −2.00.", "Static permittivity, with the ions free and the cell held: 13.6 along a, 16.4 along b and 29.6 along c, with a mean of 19.9. Of the 15.9 that the ions add to the mean, 2.20 comes from the vibration at 169 cm⁻¹ (kinetic energy 52% Ti and 33% O) and 1.96 from that at 209 cm⁻¹ (64% O, 20% As and 15% Ti). The lowest vibration that adds 0.1 or more is at 40 cm⁻¹ (36% O, 33% Rb, 16% Ti and 15% As), and adds 0.30. The polar vibrations' mean frequency, weighted by what each adds and taken over inverse squares, is 141 cm⁻¹.", "Optical vibrations at Γ, without the longitudinal shift, run from 40 to 928 cm⁻¹, and number 189. The lowest one's kinetic energy is 36% O, 33% Rb, 16% Ti and 15% As, and the highest one's 86% O and 11% As. With the field that a long polar wave brings, the highest frequency in any direction is 930 cm⁻¹."]}, "run_times": {"this_calculation": ["Our DFT code, LDA DFPT Γ-point phonons, permittivity and Born charges with their ground state (64 atoms, 12 k-points, further k-points of its own for the field's response): 9.0 min on 16 vCPUs (AMD EPYC)."]}}